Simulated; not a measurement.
{"formula": "UGeO4", "space_group": "I4_1/a", "property": "phonon spectrum", "method": {"name": "harmonic phonons by finite displacements in r²SCAN+U", "program": "The DFT code for the forces and phonopy 4.13 for the interpolation, with our own scripts for the force constants and sums", "known_error": "In our tests of r²SCAN on magnetic insulators, mostly with a U, the highest optical frequency at Γ, without any longitudinal shift, was typically 1% from the measured one and at worst 35% (17 crystals), and the entropy, which lacks the spins' part, up to 22% too low (4)."}, "notes": ["The force constants are from frozen waves at 8 distinct wavevectors, on a superlattice that is at least 10 Å across.", "Its magnetic state has less symmetry than its space group, as has any distortion that comes with it, which can split modes, and where it makes two kinds of one named point, the softer is listed.", "The LO–TO splitting is from Born charges and ε∞ found by perturbation theory with PBEsol+U, on the crystal as relaxed in PBEsol+U, with a U of 4 eV on uranium, so the longitudinal modes and the highest frequency are less sure than the rest.", "The optical frequencies at Γ are without the shift of the longitudinal modes.", "The sums over the modes are given whether or not the crystal survives to each temperature, and leave out anharmonicity, thermal expansion and the spins' part.", "An instability between the calculated wavevectors could be missed, as could a weak one to a uniform strain.", "The Debye temperature is that of a Debye spectrum with the same mean frequency, and can lie far from the usual one, which rests on the sound waves.", "The dispersion's lines are in the reciprocal axes of the conventional cell, and run from Γ up to the wave that doubles the primitive cell. A point with * is interpolated, which is least sure for the lowest branches, and can make a real mode imaginary. At ζ = 0 the longitudinal modes have their shift for that direction. The moments make some equivalent directions unlike. Each line is only one of those, and its indices don't say which.", "Wavevectors q are in the reciprocal axes of the conventional cell.", "The vibrations are calculated without spin–orbit coupling, which can shift them with such heavy atoms.", "The remaining notes are on the crystal's structure and ground state.", "The ground state's moments on uranium are the spins alone, without the orbital moments that spin–orbit coupling brings. The real moments on uranium, and their order, may be quite different, or they may vanish.", "In our tests on UO₂, CeO₂ and CeF₃, the gap in r²SCAN+U was about 1 to 3 eV too narrow (against the measured gaps in Chen and Kaltsoyannis, J. Phys. Chem. C 126, 11426, 2022; Lukens et al., Chemical Science, 2023; and Itoh et al., Journal of Luminescence, 2009).", "With spin–orbit coupling a gap in r²SCAN+U is usually too narrow, so it needn't be nearer the real one than the gap without.", "r²SCAN+U can choose the wrong magnetic order, or give one to a crystal that really has none."], "caution": "Some of these results are doubtful; see the notes after them.", "structure": {"origin_choice": 2, "cell": {"a": 5.095, "c": 11.318}, "sites": [["U", "4a", 0, 0.25, 0.125], ["Ge", "4b", 0, 0.25, 0.625], ["O", "16f", 0.157, 0.0057, 0.2962]], "relaxed_in": "r²SCAN+U (U = 1 eV on uranium)", "starting_structure": "a calculated one from the Materials Project"}, "values": {"has_imaginary_modes": false, "highest_frequency_cm-1": 793, "optical_frequencies_at_gamma_cm-1": [110, 114, 115, 117, 170, 171, 199, 200, 209, 240, 247, 249, 259, 298, 308, 316, 319, 360, 360, 367, 419, 420, 449, 471, 542, 646, 654, 667, 671, 702, 702, 750, 770], "highest_longitudinal_frequency_at_gamma_cm-1": 791, "frequencies_at_zone_boundary_cm-1": {"q = (1/2, 0, 1/2)": [66, 88, 97, 114, 120, 152, 165, 173, 179, 188, 202, 207, 228, 236, 248, 266, 278, 304, 323, 340, 367, 385, 394, 429, 440, 441, 481, 511, 634, 653, 686, 690, 719, 759, 760, 782], "q = (0, 0, 1)": [72, 72, 88, 89, 128, 128, 159, 160, 166, 167, 188, 196, 227, 230, 269, 270, 302, 311, 353, 354, 377, 378, 404, 406, 418, 425, 534, 535, 662, 668, 696, 701, 702, 707, 759, 760], "q = (1/2, 1/2, 0)": [75, 77, 92, 97, 114, 117, 151, 162, 199, 206, 220, 225, 228, 229, 255, 257, 308, 311, 321, 322, 348, 356, 424, 434, 441, 447, 463, 471, 652, 661, 681, 686, 736, 742, 760, 764]}, "dispersion_cm-1": {"(ζ, 0, 0)": {"ζ = 0": [0, 0, 0, 110, 114, 115, 117, 171, 194, 200, 207, 210, 243, 247, 259, 264, 299, 308, 316, 319, 360, 367, 418, 420, 448, 451, 471, 543, 646, 656, 669, 702, 702, 750, 770, 790], "ζ = 1/2*": [71, 82, 104, 109, 122, 149, 154, 173, 184, 193, 206, 210, 221, 227, 252, 260, 282, 306, 319, 348, 375, 384, 387, 429, 434, 442, 478, 513, 635, 653, 686, 690, 721, 759, 760, 784], "ζ = 1": [72, 72, 88, 89, 128, 128, 159, 160, 166, 167, 188, 196, 227, 230, 269, 270, 302, 311, 353, 354, 377, 378, 404, 406, 418, 425, 534, 535, 662, 668, 696, 701, 702, 707, 759, 760]}, "(ζ, ζ, 0)": {"ζ = 0": [0, 0, 0, 110, 114, 115, 117, 171, 195, 200, 208, 209, 241, 248, 258, 264, 299, 308, 316, 319, 360, 367, 418, 420, 447, 453, 471, 542, 647, 658, 667, 702, 702, 750, 769, 791], "ζ = 1/4*": [49, 58, 98, 109, 118, 124, 141, 180, 189, 192, 209, 212, 234, 238, 254, 269, 275, 311, 323, 331, 336, 393, 398, 429, 446, 451, 464, 507, 646, 657, 678, 689, 715, 755, 762, 784], "ζ = 1/2": [75, 76, 93, 96, 114, 117, 151, 161, 198, 207, 220, 223, 227, 229, 254, 262, 306, 312, 321, 323, 344, 358, 424, 435, 441, 447, 467, 468, 654, 659, 680, 685, 736, 742, 759, 764]}, "(0, 0, ζ)": {"ζ = 0": [0, 0, 0, 113, 114, 117, 170, 171, 174, 199, 200, 209, 245, 247, 253, 298, 303, 316, 317, 335, 360, 360, 367, 419, 420, 471, 542, 543, 654, 667, 671, 700, 702, 727, 750, 770], "ζ = 1/2*": [43, 46, 80, 104, 105, 124, 164, 165, 167, 192, 195, 199, 237, 239, 257, 288, 304, 312, 327, 353, 365, 371, 372, 416, 424, 454, 537, 539, 661, 667, 677, 700, 703, 720, 752, 767], "ζ = 1": [72, 72, 88, 89, 128, 128, 159, 160, 166, 167, 188, 196, 227, 230, 269, 270, 302, 311, 353, 354, 377, 378, 404, 406, 418, 425, 534, 535, 662, 668, 696, 701, 702, 707, 759, 760]}}, "density_of_states": {"bin_width_cm-1": 40, "percent_of_modes": [0, 4, 8, 7, 8, 10, 6, 6, 6, 4, 7, 5, 3, 1, 0, 1, 5, 6, 5, 5]}, "mean_frequency_cm-1": 363, "mean_frequency_by_element_cm-1": {"U": 125, "Ge": 291, "O": 440}, "debye_temperature_of_the_mean_frequency_K": 696, "widest_gap_cm-1": 88, "branch_groups": [{"branches": 28, "range_cm-1": [0, 543], "kinetic_energy_percent": {"O": 60, "U": 21, "Ge": 18}}, {"branches": 8, "range_cm-1": [631, 793], "kinetic_energy_percent": {"O": 89, "Ge": 11}}], "zero_point_energy_meV_per_atom": 67.5, "vibrational_free_energy_meV_per_atom": {"50 K": 67, "100 K": 66, "200 K": 56, "298 K": 39, "600 K": -48, "1000 K": -219}, "vibrational_entropy_J_per_K_mol_atoms": {"50 K": 1.4, "100 K": 5.0, "200 K": 13.0, "298 K": 19.9, "600 K": 34.7, "1000 K": 46.8}, "isochoric_heat_capacity_J_per_K_mol_atoms": {"50 K": 3.0, "100 K": 8.1, "200 K": 15.1, "298 K": 18.9, "600 K": 23.0, "1000 K": 24.2}, "isochoric_specific_heat_at_298_K_J_per_g_K": 0.303, "mean_on_site_force_constant_N_per_m": {"U": 287, "Ge": 513, "O": 221}, "rms_displacement_along_one_axis_at_298_K_Å": {"U": 0.061, "Ge": 0.061, "O": 0.08}, "rms_displacement_along_one_axis_at_0_K_Å": {"U": 0.026, "Ge": 0.034, "O": 0.056}, "rms_displacement_by_axis_at_298_K_Å": {"U": {"c": 0.062, "perpendicular to c": 0.06}, "Ge": {"c": 0.068, "perpendicular to c": 0.056}, "O": {"c": 0.083, "perpendicular to c": 0.079}}}, "ground_state": {"method": "r²SCAN+U", "program": "dft", "energy_above_hull_meV_per_atom": 9, "magnetic_order": "antiferromagnetic"}, "notes_on_the_results": {"notes": ["The zone's boundary is listed only where a wave doubles the cell. The softest mode there has 87% of its kinetic energy on U. U moves furthest.", "The forces are those of its calculated antiferromagnetic order at 0 K.", "Its d or f orbitals are ordered, and how its modes split depends on which of their states the search found.", "The remaining notes are on the crystal's structure and ground state.", "An order of the f orbitals strains the crystal by up to 0.5% and shifts atoms by up to 0.04 Å, which is averaged out in the structure that is given."]}, "run_times": {"this_property": ["r²SCAN+U single point, 325 runs (spin-polarised): from 87 s (24 atoms, 108 k-points) to 14 min (48 atoms, 54 k-points) on 16 vCPUs, summing to 34 h.", "PBEsol+U single point, 2 runs (24 atoms, 40 k-points, spin-polarised): 31 to 75 s each on 16 vCPUs (AMD EPYC).", "PBEsol+U single point, 2 runs (24 atoms, 18 k-points, spin-polarised, light settings): 43 to 48 s each on 4 vCPUs (AMD EPYC).", "PBEsol+U search for the lowest filling of the orbitals, 2 runs (24 atoms, 12 k-points, spin-polarised, light settings): 56 s to 2.8 min each on 4 vCPUs (AMD EPYC).", "PBEsol+U relaxation, 2 runs (24 atoms, spin-polarised): 5.8 min (40 k-points, 15 steps) and 6.0 min (140 k-points, 2 steps) on 16 vCPUs (AMD EPYC).", "PBEsol+U single point with band energies, 2 runs (24 atoms, 140 k-points, spin-polarised): 1.7 min (bands at 22 k-points) and 3.1 min (bands at 128 k-points) on 16 vCPUs (AMD EPYC).", "PBEsol+U DFPT permittivity and Born charges with their ground state (24 atoms, 40 k-points, 256-point k-mesh for the field's response in a reduced basis, spin-polarised): 8.9 min on 32 vCPUs (AMD EPYC).", "phonopy, phonon spectrum and thermal properties from given force constants (12 atoms): 6 s on 4 vCPUs (AMD EPYC).", "phonopy, phonon density of states from given force constants (12 atoms): 3 s on 4 vCPUs (AMD EPYC).", "phonopy, phonon dispersion from given force constants (12 atoms): 2 s on 4 vCPUs (AMD EPYC).", "Together these used 549 vCPU-hours."]}}